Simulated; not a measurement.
{"formula": "La2RhSi3", "space_group": "Fmmm", "property": "relaxed structure and formation energy", "method": {"name": "r²SCAN", "program": "dft", "known_error": "On alloys and other crystals with few anions or none in our tests, it missed measured formation enthalpies by 0.05 eV per atom and volumes by 1.5% on average. Its competing phases and elements may have used any of our builds. Put on one zero, their energies agreed within 0.13 meV per atom in nine of ten, but about one magnetic run in fifty ended in another state."}, "notes": ["A learned potential took the relaxation's first steps, and DFT finished it. No distortion of lower symmetry was looked for, except any that an order of spins or orbitals brings, so the crystal may be unstable against one.", "The hull is built from a list of measured and predicted phases of these elements, in the same method. Most of those were relaxed by a learned potential and then loosely by DFT, which in a few left the potential's cell as it was.", "In our tests the cohesive energies of 22 transition metals missed by 0.4 eV per atom on average, and a compound carries its elements' errors in proportion.", "The states at the Fermi level are averaged over about 0.1 eV.", "A label such as La1 counts that element's sites, in the structure's order.", "The formation energy is relative to double hcp La, fcc Rh and diamond Si."], "structure": {"cell": {"a": 8.32, "b": 8.723, "c": 14.378}, "sites": [["La", "8f", 0.25, 0.25, 0.25], ["La", "8h", 0, 0.2482, 0], ["Rh", "8i", 0, 0, 0.1666], ["Si", "8i", 0, 0, 0.3335], ["Si", "16n", 0.2494, 0, 0.4165]], "relaxed_in": "r²SCAN", "before_relaxation": {"source": "a calculated one from the Alexandria database", "space_group": "Fmmm", "cell": {"a": 8.338, "b": 8.649, "c": 14.419}, "sites": [["La", "8f", 0.25, 0.25, 0.25], ["La", "8h", 0, 0.2475, 0], ["Rh", "8i", 0, 0, 0.1668], ["Si", "8i", 0, 0, 0.3342], ["Si", "16n", 0.2483, 0, 0.4169]]}}, "values": {"formation_energy_eV_per_atom": -0.982, "energy_above_hull_meV_per_atom": 7, "cohesive_energy_eV_per_atom": 5.53, "band_gap_eV": 0.0, "states_at_fermi_level_per_eV_per_atom": 0.25, "unenhanced_sommerfeld_coefficient_mJ_per_K2_per_mol_of_atoms": 0.59, "density_g_per_cm3": 5.92, "volume_Å3_per_atom": 21.74, "magnetic_order": "none", "dimensions_of_bonding": 3, "is_polar": false, "nearest_neighbours_Å": {"Si–Si": 2.39, "Rh–Si": 2.4, "La–Rh": 3.23, "La–Si": 3.24}, "neighbours": {"La1": "8 Si at 3.24 Å and 4 Rh at 3.24 Å", "La2": "2 Rh at 3.23 Å and 10 Si (4 at 3.24 and 6 at 3.25 Å)", "Rh": "3 Si at 2.40 Å and 6 La (2 at 3.23 and 4 at 3.24 Å)", "Si1": "2 Si at 2.39 Å, 1 Rh at 2.40 Å and 6 La (4 at 3.24 and 2 at 3.25 Å)", "Si2": "2 Si at 2.39 and 2.40 Å, 1 Rh at 2.40 Å and 6 La (4 at 3.24 and 2 at 3.25 Å)"}, "lowest_mixture_of_other_formulas": [{"formula": "LaRhSi2", "space_group": "Cmcm", "share_of_atoms": 0.667, "formation_energy_eV_per_atom": -0.989, "structure_is_by_analogy": true}, {"formula": "LaSi", "space_group": "Cmcm", "share_of_atoms": 0.333, "formation_energy_eV_per_atom": -0.809, "structure_is_from": "the Materials Project"}], "energy_above_that_mixture_meV_per_atom": -53}, "notes_on_the_results": {"notes": ["The crystal lies 7 meV per atom above another structure of this formula, one from the Materials Project in space group P6/mmm. That structure has a formation energy of −0.989 eV per atom and 21.7 Å³ per atom, and is listed with 24 atoms in its primitive cell. On its own mesh of k-points, that structure's gap is zero in r²SCAN.", "No lower state came from starting with parallel spins.", "It has no gap, as the valence and conduction bands overlap, by at least 0.47 eV."]}, "run_times": {"relaxation_and_ground_state": ["The learned potential PET-MAD, first guess at the structure, which DFT may not use (12 atoms): 13 s on 4 vCPUs (AMD EPYC).", "r²SCAN single point, 4 runs (12 atoms): from 14 s (147 k-points, light settings) to 30 s (147 k-points, spin-polarised, light settings) on 4 vCPUs (Intel Xeon), summing to 91 s.", "r²SCAN single point (12 atoms, 360 k-points): 7 s on 16 vCPUs (AMD EPYC).", "r²SCAN relaxation (12 atoms, 147 k-points, 5 steps): 15 s on 16 vCPUs (Intel Xeon).", "r²SCAN single point with band energies, 3 runs (12 atoms, 192 k-points): from 15 s (bands at 510 k-points) to 22 s (bands at 160 k-points) on 16 vCPUs, summing to 57 s.", "r²SCAN single point with band energies (12 atoms, 192 k-points, bands at 18 k-points): 24 s on 4 vCPUs (Intel Xeon).", "Together these used 30 vCPU-minutes."]}}